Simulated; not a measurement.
{"formula": "Ca2Pt7Si12", "space_group": "P-3", "property": "orbital make-up of the electronic states", "method": {"name": "r²SCAN, with Löwdin's projections of the states", "program": "our DFT code", "known_error": "In our tests on 61 crystals, our DFT code and VASP agreed within 0.05 eV on a centre and 1 point on a share nine times in ten, but another choice of orbitals often changes a share by 10 to 60% of itself, and typically moves a centre by 0.1 eV, or by 0.3 for an early metal's d and 0.7 for a metal's p."}, "notes": ["Our DFT code projects the states on free atoms' orbitals, made orthogonal by Löwdin's method, and our own script averages over energy, so counts and shares are approximate.", "A shell's centre is the mean energy of the middle 80% of its filled states, over all its element's atoms, and its marks are the means around their 10% and 90% points. Its count includes its share of the bonds, so a formally empty shell has one too.", "Energies are from the Fermi level, and states are counted down to −12 eV, or −17 for Si 3p. A shell may have gaps between its marks, so its centre is a mean and needn't be a level. Weight in a distant band can pull a mark far out, and the centre too.", "Densities of states are of both spins, and are converged to about 5%, except beside narrow peaks and in dips. Those at the Fermi level are averaged over about 0.1 eV, so beside a steep edge they take in its tail.", "The rest of the states lies in shells that aren't named, such as most elements' outer s, or in no orbital, as between the atoms. Most metals' empty p shells aren't projected on, so their neighbours' counts and shares take in part of that weight.", "The empty d shell of Ca is projected on for the shares, and not for the counts.", "The d shell of Ca is wide enough to take in part of the neighbours' states, so its weight at the Fermi level can be too high.", "These states are calculated without spin–orbit coupling, which would split Pt 5d."], "values": {"filled_shells": {"Pt 5d": {"electrons_per_atom": 8.9, "centre_eV": -4.89, "lower_mark_eV": -7.3, "upper_mark_eV": -2.5}, "Si 3p": {"electrons_per_atom": 2.8, "centre_eV": -4.58, "lower_mark_eV": -9.3, "upper_mark_eV": -0.9}}, "states_at_the_fermi_level_per_eV_per_atom": 0.26, "mean_states_per_eV_per_atom_in_ranges_from_the_fermi_level": {"−1.5 to 0 eV": 0.37, "−0.3 to 0 eV": 0.27, "0 to 0.3 eV": 0.21, "0 to 1.5 eV": 0.24}, "shares_at_the_fermi_level_percent": {"Si 3p": 51, "Pt 5d": 19, "Ca 3d": 6, "the rest": 24}, "states_at_the_fermi_level_per_eV_per_atom_of_its_element": {"Ca 3d": 0.17, "Pt 5d": 0.15, "Si 3p": 0.24}}, "structure": {"cell": {"a": 10.014, "c": 3.929}, "sites": [["Ca", "2d", "1/3", "2/3", 0.2324], ["Pt", "1a", 0, 0, 0], ["Pt", "6g", 0.1039, 0.401, 0.7073], ["Si", "6g", 0.0693, 0.6269, 0.7639], ["Si", "6g", 0.1206, 0.8541, 0.2183]], "relaxed_in": "r²SCAN", "starting_structure": "a calculated one from the Alexandria database"}, "ground_state": {"method": "r²SCAN", "program": "our DFT code", "energy_above_hull_meV_per_atom": 118, "magnetic_order": "none"}, "notes_on_the_results": {"notes": ["Within 1.5 eV of the Fermi level the density of states, per eV and atom and averaged over about 0.1 eV, is highest (0.49) at −1.35 eV. Within 1.5 eV of the Fermi level it is lowest (0.15) at +0.50 eV."]}, "run_times": {"this_property": ["Our DFT code, r²SCAN single point with density of states, 2 runs (21 atoms, 144 k-points, 1,088-point k-mesh for the density of states): 27 to 89 s each on 16 vCPUs.", "Of these, the runs added for the analysis of the shells (methods run: r²SCAN) used 24 vCPU-minutes.", "Of these, the runs added for the analysis of the Fermi level (methods run: r²SCAN) used 7.2 vCPU-minutes.", "A calculation may also rest on runs that weren't added for it."]}}